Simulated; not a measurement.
{"material": "Im-3m Li(110) on P-6m2 MoC(11-20)", "family": "joints between two conductors", "design": {"substrate": "MoC", "film": "Li", "fit": 1}, "method": "One abrupt interface between two stoichiometric slabs in vacuum, at 0 K, with the film strained to the substrate. Indices are on the axes of each space group's standard setting. Each crystal was relaxed beforehand in r²SCAN+rVV10 in VASP. The learned potential PET-MAD ranked its faces and endings, and with D3 chose the arrangement, and but for magnetic metals and some other magnets set the film's thinning and inner displacements and each slab's far face, which DFT holds as they are. r²SCAN+rVV10 in our DFT code (PAW, 480 eV, dipole correction) relaxed up to 6 Å on each side of the interface, and the same atoms of each slab alone, for up to three pairs of endings. The values are those of the pair with the highest work of separation less the cost of its two cuts, which is the potential's less what the bare slabs gain in DFT.", "check_against_measurements": {"summary": "The works were compared with published values for 30 pairs. The 6 pairs of solid elements, whose values rest on estimated surface energies, were 0.27 J/m² off (root mean square), but the 24 of a metal on a carbide, nitride or boride, mostly measured as liquid drops and then raised by 28% (the median by which the solid metals' calculated surface energies exceed their liquids' measured surface tensions), were 1.3 J/m² too high on average, and their differences hardly beat predicting none (1.15 against 1.26 J/m²). The work functions of 41 faces, nearly all of elements, were 0.31 eV off, and 0.11 eV too low on average. Works between other compounds, and the distance, are unchecked. About a fifth of the library was added after this comparison: most of its magnets, ordered alloys and semimetals, every crystal of over 24 atoms, and those with Pr, Nd or a noble gas.", "properties": {"work of separation": {"bar": "missed, with an error in a change of 1.18 J/m², against a bar of 0.45 and 1.44 for predicting no change", "least_change_taken_as_resolved": "1.45 J/m²"}, "contact potential": {"bar": "missed, with an error in a change of 0.41 eV, against a bar of 0.30 and 0.82 for predicting no change", "least_change_taken_as_resolved": "0.45 eV"}}}, "warnings": ["Nothing tests how far the two crystals would react in time, or whether this interface could be grown. Other faces, endings or oxygen contents can give very different values."], "caution": "Some of these results are doubtful; see the notes after them.", "substrate": {"formula": "MoC", "space_group": "P-6m2", "lattice_lengths_A": [2.909, 2.909, 2.82], "face": "(11-20)", "cells_in_the_ending": 1, "outer_planes_before_relaxing": "MoC, MoC at 1.5 Å, MoC at 2.9 Å", "on_the_relaxed_bare_face": "each element's outermost atom lies at a depth of 0.0 Å for Mo and 0.1 Å for C", "bare_work_function_eV": 4.3}, "film": {"formula": "Li", "space_group": "Im-3m", "lattice_lengths_A": [3.474, 3.474, 3.474], "face": "(110)", "cells_in_the_ending": 1, "outer_planes_before_relaxing": "Li, Li at 2.5 Å", "note": "The lattice lengths are the unstrained crystal's, and the bare levels the strained film's.", "bare_work_function_eV": 3.26}, "fit": "5 cells of Li(110) on 3 of MoC(11-20), with [1-1-3] along [1-101], in 42.6 Å² and 73 atoms; the film is strained by +0.5% and −0.6% in the plane and +0.1% along its normal", "values": {"work_of_separation_J_per_m2": 2.42, "shortest_distance_across_A": 2.24, "contact_potential_eV": -1.03}, "standard_errors": {}, "definitions": {"work_of_separation_J_per_m2": "The energy to part the interface into two relaxed slabs, with the film still strained.", "shortest_distance_across_A": "The shortest distance between an atom of the substrate and one of the film.", "contact_potential_eV": "The film's work function less the substrate's, on the bare faces that join."}, "search": ["the learned potential PET-MAD, with D3's dispersion, relaxed 32 placings, and has a work of separation of 2.67 J/m² for this one", "MoC ends, before relaxing and in one cell of its face, in MoC, MoC at 1.5 Å, MoC at 2.9 Å"], "other_endings": [], "bonding": "shortest distance across 2.24 Å (Li–C, the film's atom first); contacts within 1.17 times their covalent radii and 0.7 Å of both atoms' shortest: Li–C 14.1 per nm² at 2.24–2.35 Å, Li–Mo 35.2 per nm² at 2.78–3.00 Å", "structure": {"cell_A": [[2.82, 5.038, 0.0], [-5.639, 5.038, 0.0], [0.0, 0.0, 34.56]], "symbols": "Mo C Mo C Mo C Mo C Mo C Mo C Mo C Mo C Mo C Mo C Mo C Mo C Mo C Mo C Mo C Mo C Mo C Mo C Mo C Mo C Mo C Mo C Mo C Mo C Li Li Li Li Li Li Li Li Li Li Li Li Li Li Li Li Li Li Li Li Li Li Li Li Li", "substrate_atoms": 48, "positions_from_the_learned_potential_A": [[-2.82, 7.49, 6.5], [-1.41, 6.05, 6.61], [0.0, 0.02, 7.84], [-1.41, 8.43, 7.85], [-2.82, 7.56, 9.31], [-1.41, 5.87, 9.32], [0.0, 0.0, 10.75], [-1.41, 8.4, 10.76], [-2.82, 7.56, 12.23], [-1.41, 5.88, 12.21], [-5.64, 5.04, 13.66], [-1.41, 8.39, 13.67], [-2.82, 7.57, 15.14], [-1.41, 5.91, 15.12], [-2.81, 4.99, 16.47], [-1.41, 8.51, 16.5], [-0.0, 2.45, 6.5], [-4.23, 6.05, 6.61], [0.0, 5.06, 7.84], [1.41, 3.39, 7.85], [-0.0, 2.52, 9.31], [-4.23, 5.87, 9.32], [0.0, 5.04, 10.75], [1.41, 3.36, 10.76], [0.0, 2.52, 12.22], [-4.23, 5.88, 12.21], [0.0, 5.04, 13.66], [1.41, 3.35, 13.66], [0.0, 2.53, 15.13], [-4.23, 5.9, 15.12], [-2.83, 10.02, 16.46], [1.41, 3.46, 16.46], [-0.0, 7.49, 6.5], [1.41, 6.05, 6.61], [-2.82, 5.06, 7.84], [-1.41, 3.39, 7.85], [-2.82, 2.52, 9.31], [1.41, 5.87, 9.32], [-2.82, 5.04, 10.75], [-1.41, 3.36, 10.76], [-2.82, 2.52, 12.23], [1.41, 5.88, 12.21], [-2.82, 5.04, 13.66], [-1.41, 3.35, 13.66], [-2.82, 2.53, 15.14], [1.41, 5.91, 15.11], [0.01, 4.98, 16.46], [-1.4, 3.46, 16.49], [-1.43, 3.87, 28.06], [-2.83, 2.86, 25.69], [-1.43, 3.88, 23.28], [-0.08, 7.57, 20.8], [-0.01, 7.49, 17.86], [-4.25, 4.88, 28.06], [-2.83, 8.91, 25.69], [-4.25, 4.88, 23.28], [-2.81, 8.87, 21.08], [-4.24, 4.82, 18.82], [1.39, 5.89, 28.06], [-0.01, 4.88, 25.69], [1.39, 5.89, 23.28], [-1.37, 4.74, 18.94], [1.35, 5.12, 19.03], [-1.43, 6.9, 28.06], [-2.83, 5.88, 25.69], [-1.43, 6.9, 23.28], [-2.84, 5.89, 20.97], [-2.85, 7.5, 17.95], [1.39, 2.87, 28.06], [-0.01, 1.85, 25.69], [1.39, 2.87, 23.28], [0.09, 2.18, 20.78], [0.03, 2.47, 17.85]], "relaxed_positions_A": [[-2.82, 7.49, 6.5], [-1.41, 6.05, 6.61], [0.0, 0.02, 7.84], [-1.41, 8.43, 7.85], [-2.82, 7.56, 9.31], [-1.41, 5.87, 9.32], [0.0, 0.0, 10.75], [-1.41, 8.4, 10.76], [-2.82, 7.56, 12.21], [-1.41, 5.88, 12.2], [-5.64, 5.04, 13.64], [-1.41, 8.39, 13.66], [-2.82, 7.56, 15.13], [-1.41, 5.9, 15.09], [-2.83, 5.0, 16.47], [-1.42, 8.54, 16.46], [-0.0, 2.45, 6.5], [-4.23, 6.05, 6.61], [0.0, 5.06, 7.84], [1.41, 3.39, 7.85], [-0.0, 2.52, 9.31], [-4.23, 5.87, 9.32], [0.0, 5.04, 10.75], [1.41, 3.36, 10.76], [-0.0, 2.52, 12.21], [-4.23, 5.88, 12.2], [-0.0, 5.04, 13.64], [1.41, 3.35, 13.65], [-0.0, 2.52, 15.12], [-4.24, 5.89, 15.09], [-2.84, 10.03, 16.47], [1.4, 3.49, 16.43], [-0.0, 7.49, 6.5], [1.41, 6.05, 6.61], [-2.82, 5.06, 7.84], [-1.41, 3.39, 7.85], [-2.82, 2.52, 9.31], [1.41, 5.87, 9.32], [-2.82, 5.04, 10.75], [-1.41, 3.36, 10.76], [-2.82, 2.52, 12.21], [1.41, 5.88, 12.2], [-2.82, 5.04, 13.64], [-1.41, 3.36, 13.66], [-2.82, 2.52, 15.13], [1.4, 5.9, 15.09], [-0.0, 4.99, 16.47], [-1.41, 3.49, 16.45], [-1.4, 3.9, 28.36], [-2.81, 2.88, 25.99], [-1.4, 3.9, 23.58], [-0.1, 7.59, 20.95], [-0.04, 7.52, 17.9], [-4.22, 4.91, 28.36], [-2.81, 8.93, 25.99], [-4.22, 4.91, 23.58], [-2.8, 8.97, 21.27], [-4.24, 4.89, 18.91], [1.42, 5.91, 28.36], [0.01, 4.9, 25.99], [1.42, 5.91, 23.58], [-1.38, 4.77, 19.0], [1.36, 5.14, 19.09], [-1.4, 6.92, 28.36], [-2.81, 5.91, 25.99], [-1.4, 6.92, 23.58], [-2.82, 5.87, 21.21], [-2.86, 7.54, 18.02], [1.42, 2.89, 28.36], [0.01, 1.88, 25.99], [1.42, 2.89, 23.58], [0.13, 2.26, 20.95], [0.01, 2.49, 17.9]], "largest_force_eV_per_A": 0.027}, "notes_on_the_results": {"warnings": ["The joined cell has rearranged, moving an atom of Li in Li by 2.5 Å, and another search could end elsewhere."]}, "run_times": ["structure search with the learned potential PET-MAD and D3 (73 atoms): 138 s on 16 vCPUs (AMD EPYC).", "r²SCAN+rVV10 relaxation of a slab in our DFT code, 2 runs (48 to 73 atoms): 37 to 76 s each on 16 vCPUs (AMD EPYC).", "r²SCAN+rVV10 single point of a slab in our DFT code, 3 runs (25 to 73 atoms): 7 to 80 s each on 16 vCPUs (AMD EPYC).", "r²SCAN+rVV10 relaxation of a slab in our DFT code (25 atoms): 21 s on 16 vCPUs (AMD EPYC)."]}